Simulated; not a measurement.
{"formula": "FeP4", "space_group": "C222_1", "property": "electric field gradients and quadrupole couplings", "method": {"name": "r²SCAN", "program": "dft", "known_error": "In our tests on 74 crystals, 83 quadrupole couplings of various elements lay typically 10% from the measured ones, and within 25% four times in five, though small ones can be far off."}, "notes": ["The gradients are for atoms at rest. Vzz is the tensor's principal value of largest size. A site's number counts its element's sites in the structure's order.", "The remaining notes are on the crystal's structure and ground state.", "A real form can lie above another if it is made at high pressure or temperature. DFT can also misrank two forms, as r²SCAN puts rutile above anatase, and hcp Co above bcc.", "r²SCAN puts the magnetic metals Cr, Fe and Co too low in energy beside many of their compounds, so one that has been made can seem unstable, most of all where that element is among its competing phases.", "The gap in r²SCAN is typically 20 to 30% too narrow, by our tests."], "caution": "Some of these results are doubtful; see the notes after them.", "structure": {"cell": {"a": 4.989, "b": 10.205, "c": 5.53}, "sites": [["Fe", "4b", 0, 0.1736, 0.25], ["P", "8c", 0.1802, 0.1823, 0.6339], ["P", "8c", 0.2116, 0.4812, 0.6976]], "relaxed_in": "r²SCAN", "starting_structure": "a measured one from the Crystallography Open Database"}, "values": {"sites": {"Fe": {"Vzz_1e21_V_per_m2": -3.26, "asymmetry": 0.93, "Vzz_axis": "at 62° to its shortest bond (to P)"}, "P1": {"Vzz_1e21_V_per_m2": -8.58, "asymmetry": 0.76}, "P2": {"Vzz_1e21_V_per_m2": -6.93, "asymmetry": 0.28}}}, "ground_state": {"method": "r²SCAN", "program": "dft", "energy_above_hull_meV_per_atom": 27, "magnetic_order": "none"}, "notes_on_the_results": {"notes": ["By Löwdin's projections, Fe's d orbitals hold 7.13 electrons, and dxy + dx²−y² − (dxz + dyz)/2 − dz² is −0.13, with z along the axis of Vzz. These counts move charge from anions to cations, so they compare only between sites with like neighbours, and to about 0.03 electron. A positive imbalance makes Vzz more positive, but uneven p orbitals, which aren't counted, often outweigh it.", "Where the asymmetry is near 1, Vzz's sign and axis say little.", "The remaining notes are on the crystal's structure and ground state.", "The crystal lies 27 meV per atom above another structure of this formula, a measured one (COD 1539808) in space group C2/c."]}, "run_times": {"this_property": ["r²SCAN single point with electric field gradients (10 atoms, 300 k-points): 8 s on 4 vCPUs (AMD EPYC).", "r²SCAN single point (10 atoms, 300 k-points): 22 s on 4 vCPUs (AMD EPYC).", "Together these used 2.0 vCPU-minutes."]}}